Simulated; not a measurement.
{"formula": "Ba3CaRu2O9", "space_group": "P6_3/mmc", "property": "Raman spectrum", "method": {"name": "harmonic modes at Γ, from force constants by displacements in r²SCAN, and Raman tensors by perturbation theory in PBEsol, with Placzek's formula for a powder's areas at 532 nm and 300 K, off resonance", "program": "The DFT code, with our own scripts for the modes, their symmetries and their areas", "known_error": "In our tests on 11 magnets with a gap, ten of them with a U, half of 62 measured Raman lines were met within 1.2%, and nine in ten within 3.8%."}, "notes": ["Strongest means of largest area. Widths aren't calculated, and a narrow line may stand taller.", "At third order the DFT code takes a magnet only in a GGA without a U, whose gap is usually far too narrow, and the response may then be several times too large. So the lines' areas, the permittivity and any longitudinal frequency are unsettled, and nothing that rests on them counts as a value.", "Only a few kinds of bond are examined in naming a mode's motion, so it may also stretch others.", "Scattering by magnons is left out.", "The remaining notes are on the crystal's structure and ground state.", "r²SCAN can choose the wrong magnetic order, or give one to a crystal that really has none."], "caution": "Some of these results are doubtful; see the notes after them.", "values": {"lines_allowed_by_symmetry": 19, "strongest_line_cm-1": null, "strongest_line_percent_of_area": null, "strongest_line_efficiency_1e-9_per_cm_per_sr": null, "total_efficiency_1e-9_per_cm_per_sr": null, "lines": [{"frequency_cm-1": 34, "symmetry": "E1g", "area_percent_of_strongest": null, "kinetic_energy_and_motion": "O 72%, Ru 19%; turns Ru₂O₉ groups"}, {"frequency_cm-1": 58, "symmetry": "E2g", "area_percent_of_strongest": null, "kinetic_energy_and_motion": "Ba 73%"}, {"frequency_cm-1": 70, "symmetry": "A1g", "area_percent_of_strongest": null, "kinetic_energy_and_motion": "Ba 99%"}, {"frequency_cm-1": 93, "symmetry": "E1g", "area_percent_of_strongest": null, "kinetic_energy_and_motion": "Ba 89%"}, {"frequency_cm-1": 97, "symmetry": "E2g", "area_percent_of_strongest": null, "kinetic_energy_and_motion": "Ba 97%"}, {"frequency_cm-1": 108, "symmetry": "E2g", "area_percent_of_strongest": null, "kinetic_energy_and_motion": "O 57%, Ba 27%, Ru 16%"}, {"frequency_cm-1": 155, "symmetry": "E2g", "area_percent_of_strongest": null, "kinetic_energy_and_motion": "O 71%, Ru 27%; bends Ru₂O₉ groups"}, {"frequency_cm-1": 205, "symmetry": "A1g", "area_percent_of_strongest": null, "kinetic_energy_and_motion": "Ru 77%, O 23%; bends Ru₂O₉ groups"}, {"frequency_cm-1": 237, "symmetry": "E1g", "area_percent_of_strongest": null, "kinetic_energy_and_motion": "Ru 66%, O 34%; bends Ru₂O₉ groups"}, {"frequency_cm-1": 319, "symmetry": "E1g", "area_percent_of_strongest": null, "kinetic_energy_and_motion": "O 92%; bends Ru₂O₉ groups"}, {"frequency_cm-1": 321, "symmetry": "E2g", "area_percent_of_strongest": null, "kinetic_energy_and_motion": "O 95%; bends Ru₂O₉ groups"}, {"frequency_cm-1": 359, "symmetry": "A1g", "area_percent_of_strongest": null, "kinetic_energy_and_motion": "O 92%; bends Ru₂O₉ groups"}, {"frequency_cm-1": 365, "symmetry": "E2g", "area_percent_of_strongest": null, "kinetic_energy_and_motion": "O 86%; bends Ru₂O₉ groups"}, {"frequency_cm-1": 416, "symmetry": "E1g", "area_percent_of_strongest": null, "kinetic_energy_and_motion": "O 100%; stretches Ru–O antisymmetrically"}, {"frequency_cm-1": 489, "symmetry": "E2g", "area_percent_of_strongest": null, "kinetic_energy_and_motion": "O 85%; stretches Ru–O"}, {"frequency_cm-1": 565, "symmetry": "A1g", "area_percent_of_strongest": null, "kinetic_energy_and_motion": "O 89%; stretches Ru–O symmetrically"}, {"frequency_cm-1": 639, "symmetry": "E1g", "area_percent_of_strongest": null, "kinetic_energy_and_motion": "O 93%; stretches Ru–O antisymmetrically"}, {"frequency_cm-1": 648, "symmetry": "E2g", "area_percent_of_strongest": null, "kinetic_energy_and_motion": "O 90%; stretches Ru–O antisymmetrically"}, {"frequency_cm-1": 798, "symmetry": "A1g", "area_percent_of_strongest": null, "kinetic_energy_and_motion": "O 95%; stretches Ru–O symmetrically"}], "optical_modes_by_where_symmetry_allows_them": {"Raman": "5A1g + 6E1g + 8E2g", "infrared": "6A2u + 8E1u", "neither Raman nor infrared": "A1u + 2A2g + 6B1g + 2B1u + B2g + 6B2u + 7E2u"}, "mean_electronic_permittivity_in_PBEsol": null}, "structure": {"cell": {"a": 5.906, "c": 14.592}, "sites": [["Ba", "2b", 0, 0, 0.25], ["Ba", "4f", "1/3", "2/3", 0.0954], ["Ca", "2a", 0, 0, 0], ["Ru", "4f", "1/3", "2/3", 0.6585], ["O", "6h", 0.5155, 0.031, 0.25], ["O", "12k", 0.1779, 0.3558, 0.5896]], "relaxed_in": "r²SCAN", "starting_structure": "a measured one from the Crystallography Open Database"}, "ground_state": {"method": "r²SCAN", "program": "dft", "energy_above_hull_meV_per_atom": 0, "magnetic_order": "antiferromagnetic"}, "notes_on_the_results": {"notes": ["Its lines under 50 cm⁻¹ aren't counted among the strongest, in the shares or in the efficiencies. They lie close to the laser's own line, and their areas go nearly as the inverse square of an unsure frequency. As calculated, and in percent of the strongest line above 50 cm⁻¹, the area is 11 at 34 cm⁻¹.", "By the unsettled areas, the line of largest area above 50 cm⁻¹, at 359 cm⁻¹ and of symmetry A1g, has an efficiency of 12726 × 10⁻⁹ per cm and steradian, and 51% of the area of all the lines above 50 cm⁻¹. Together, they have 24905 × 10⁻⁹ per cm and steradian.", "In the vibration at 359 cm⁻¹, with the largest move of an atom taken as 0.1 Å, the first-order changes of length include −0.09 to +0.10 Å for Ba–O (2.93 to 3.13 Å long, and changing most at 2.96).", "For the three strongest lines above 50 cm⁻¹ by the unsettled areas, the sites with at least 15% of the kinetic energy are: O2 (88%) in the A1g line at 359 cm⁻¹; Ba2 (99%) in the A1g line at 70 cm⁻¹; O1 (88%) in the A1g line at 565 cm⁻¹. An element's sites are numbered in the structure's order.", "With a least direct gap of only 0.63 eV in PBEsol, the Raman strengths are rough, and in our test a gap of 1.2 eV gave ZnO the wrong strongest line. They grow fast as a gap narrows, so any error in the gap shows in them, and a laser of 2.33 eV that is near the real gap, or above it, gives other strengths, by resonance.", "The lowest frequency is too near zero to tell whether the crystal would distort, since for such a vibration a real one under 32 cm⁻¹ can't be told from an imaginary one.", "An imaginary mode, A2g at 22i cm⁻¹, isn't Raman-active, and so isn't among the lines.", "Its harmonic spectrum, by frozen waves, has a mode of 22i cm⁻¹ at Γ, so the crystal may distort at 0 K, and all of this is for the undistorted structure.", "The remaining notes are on the crystal's structure and ground state.", "Without a U, the gap in r²SCAN of a compound with moments on an open d shell can be several times too narrow.", "The ground state leaves out spin–orbit coupling, which is strong on Ru, and can change or remove the moments, and with them the order and any gap."]}, "run_times": {"this_property": ["r²SCAN finite-difference Γ-point phonons with their ground state, 2 runs (30 atoms, spin-polarised): 23 min (81 k-points) and 80 min (324 k-points) on 16 vCPUs (AMD EPYC).", "PBEsol single point, 2 runs (30 atoms, 32 k-points, spin-polarised): 38 to 40 s each on 4 vCPUs (Intel Xeon).", "PBEsol single point (30 atoms, 147 k-points, spin-polarised): 11 s on 16 vCPUs (AMD EPYC).", "PBEsol DFPT Raman tensors and χ⁽²⁾ with their ground state (30 atoms, 32 k-points, 256-point k-mesh for the field's response in a reduced basis, spin-polarised): 69 min on 32 vCPUs (Intel Xeon).", "PBEsol single point with band energies, 2 runs (30 atoms, 147 k-points, spin-polarised): 23 s (bands at 31 k-points) and 26 s (bands at 47 k-points) on 16 vCPUs (AMD EPYC).", "Together these used 64 vCPU-hours."]}}